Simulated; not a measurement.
{"formula": "Y2Ni4Zn5", "space_group": "Fmmm", "property": "relaxed structure and formation energy", "method": {"name": "r²SCAN", "program": "dft", "known_error": "On alloys and other crystals with few anions or none in our tests, it missed measured formation enthalpies by 0.05 eV per atom and volumes by 1.5% on average. Its competing phases and elements may have used any of our builds. Put on one zero, their energies agreed within 0.13 meV per atom in nine of ten, but about one magnetic run in fifty ended in another state."}, "notes": ["A learned potential took the relaxation's first steps, and DFT finished it. No distortion of lower symmetry was looked for, except any that an order of spins or orbitals brings, so the crystal may be unstable against one.", "The hull is built from a list of measured and predicted phases of these elements, in the same method. Most of those were relaxed by a learned potential and then loosely by DFT, which in a few left the potential's cell as it was.", "In our tests the cohesive energies of 22 transition metals missed by 0.4 eV per atom on average, and a compound carries its elements' errors in proportion.", "The states at the Fermi level are averaged over about 0.1 eV.", "A label such as Zn1 counts that element's sites, in the structure's order.", "The formation energy is relative to hcp Y (ferromagnetic in r²SCAN, unlike the real metal; the moments lower that metal by about 40 meV per Y atom), ferromagnetic fcc Ni and hcp Zn.", "Our list of phases has no other structure of this formula, so none was compared."], "values": {"formation_energy_eV_per_atom": -0.342, "energy_above_hull_meV_per_atom": 66, "cohesive_energy_eV_per_atom": 3.45, "band_gap_eV": 0.0, "states_at_fermi_level_per_eV_per_atom": 0.51, "unenhanced_sommerfeld_coefficient_mJ_per_K2_per_mol_of_atoms": 1.21, "density_g_per_cm3": 7.12, "volume_Å3_per_atom": 15.69, "magnetic_order": "none", "dimensions_of_bonding": 3, "is_polar": false, "nearest_neighbours_Å": {"Ni–Zn": 2.41, "Y–Ni": 2.91}, "neighbours": {"Y": "6 Ni (4 at 2.91 and 2 at 3.01 Å) and 10 Zn (4 at 3.04, 4 at 3.35 and 2 at 3.36 Å)", "Ni": "5 Zn (3 at 2.41 and 2 at 2.48 Å), 3 Ni (1 at 2.77 and 2 at 3.02 Å) and 3 Y (2 at 2.91 and 1 at 3.01 Å)", "Zn1": "4 Ni at 2.41 Å, 4 Zn at 2.54 Å and 4 Y at 3.36 Å [distorted icosahedron]", "Zn2": "4 Ni at 2.48 Å, 4 Zn (2 at 2.54 and 2 at 2.55 Å) and 4 Y at 3.35 Å [distorted icosahedron]", "Zn3": "4 Ni at 2.41 Å, 2 Zn at 2.55 Å and 4 Y at 3.04 Å"}, "lowest_mixture_of_other_formulas": [{"formula": "YNi2Zn3", "space_group": "P6/mmm", "share_of_atoms": 0.857, "formation_energy_eV_per_atom": -0.407, "structure_is_by_analogy": true}, {"formula": "Y3Ni6Zn2", "space_group": "Im-3m", "share_of_atoms": 0.143, "formation_energy_eV_per_atom": -0.42, "structure_is_from": "Alexandria"}], "energy_above_that_mixture_meV_per_atom": 66}, "structure": {"cell": {"a": 5.099, "b": 8.77, "c": 15.434}, "sites": [["Y", "8i", 0, 0, 0.3582], ["Ni", "16m", 0, 0.158, 0.1279], ["Zn", "4a", 0, 0, 0], ["Zn", "8e", 0.25, 0.25, 0], ["Zn", "8f", 0.25, 0.25, 0.25]], "relaxed_in": "r²SCAN", "before_relaxation": {"source": "a calculated one from the Alexandria database", "space_group": "Fmmm", "cell": {"a": 5.163, "b": 8.83, "c": 15.655}, "sites": [["Y", "8i", 0, 0, 0.3598], ["Ni", "16m", 0, 0.1563, 0.1286], ["Zn", "4a", 0, 0, 0], ["Zn", "8e", 0.25, 0.25, 0], ["Zn", "8f", 0.25, 0.25, 0.25]]}}, "notes_on_the_results": {"notes": ["No lower state came from starting with parallel or opposed spins."]}, "run_times": {"relaxation_and_ground_state": ["The learned potential PET-OMat, first guess at the structure, which DFT may not use (11 atoms): 7 s on 4 vCPUs (AMD EPYC).", "r²SCAN single point, 7 runs (11 atoms): from 6 s (192 k-points, light settings) to 25 s (192 k-points, spin-polarised, light settings) on 4 vCPUs, summing to 1.9 min.", "r²SCAN single point, 4 runs: from 11 s (11 atoms, 600 k-points) to 29 s (22 atoms, 96 k-points, spin-polarised, light settings) on 16 vCPUs (Intel Xeon), summing to 76 s.", "r²SCAN relaxation (11 atoms, 240 k-points, 5 steps): 14 s on 16 vCPUs (Intel Xeon).", "r²SCAN single point with band energies (11 atoms, 288 k-points, bands at 229 k-points): 21 s on 16 vCPUs (Intel Xeon).", "Together these used 38 vCPU-minutes."]}}